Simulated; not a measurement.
{"formula": "C12H6N2S4", "space_group": "P2_1/c", "property": "band gap", "method": {"name": "HSE06, without phonons or spin–orbit coupling, but for the values that name the coupling", "program": "dft", "known_error": ""}, "notes": ["HSE06's band edges were sought on its k-mesh, at points where the ground state's bands lie at or near their edges, and where its own levels pointed to a narrower gap. So a place that symmetry doesn't fix is usually taken from those bands, and is only rough.", "Coordinates of k are in the reciprocal axes of the conventional cell."], "structure": {"cell": {"a": 5.974, "b": 8.31, "c": 13.195, "beta": 114.46}, "sites": [["C", "4e", 0.0654, 0.1335, 0.3272], ["C", "4e", 0.0935, 0.5142, 0.8838], ["C", "4e", 0.2334, 0.1528, 0.2823], ["C", "4e", 0.285, 0.6056, 0.8823], ["C", "4e", 0.367, 0.7393, 0.43], ["C", "4e", 0.4225, 0.0174, 0.026], ["H", "4e", 0.0243, 0.0544, 0.5772], ["H", "4e", 0.0738, 0.722, 0.1808], ["H", "4e", 0.2538, 0.2519, 0.234], ["N", "4e", 0.4522, 0.159, 0.0796], ["S", "4e", 0.2232, 0.6414, 0.5057], ["S", "4e", 0.4267, 0.5087, 0.8086]], "relaxed_in": "r²SCAN+rVV10", "starting_structure": "a measured one from the Crystallography Open Database"}, "values": {"band_gap_eV": 2.41, "gap_type": "indirect, but nearly direct", "valence_top_at": "Γ", "conduction_bottom_at": "near k = (0.29, 0, −0.59)", "least_direct_gap_eV": 2.44, "least_direct_gap_at": "near k = (0.24, 0, −0.48)", "band_gap_with_spin_orbit_eV": 2.41}, "ground_state": {"method": "r²SCAN+rVV10", "program": "dft", "energy_above_hull_meV_per_atom": 269, "band_gap_eV": 1.86, "magnetic_order": "none"}, "notes_on_the_results": {"notes": ["Spin–orbit coupling doesn't change the gap in r²SCAN on this structure, and so is taken not to change HSE06's."]}, "run_times": {"this_property": ["HSE06 single point with band energies (48 atoms, 16 k-points, bands at 6 k-points): 24 s on 32 vCPUs (Intel Xeon).", "r²SCAN single point (48 atoms, 16 k-points): 11 s on 4 vCPUs (AMD EPYC).", "r²SCAN single point (48 atoms, 72 k-points): 14 s on 16 vCPUs (AMD EPYC).", "r²SCAN single point with band energies, 2 runs (48 atoms, 16 k-points): 12 s (bands at 22 k-points) and 25 s (bands at 90 k-points) on 16 vCPUs (AMD EPYC).", "r²SCAN+SOC single point with band energies (48 atoms, 16 k-points, with a search for the band edges over many further k-points): 29 s on 16 vCPUs (AMD EPYC).", "Together these used 35 vCPU-minutes.", "Of these, the runs added for a study of the band edges with spin–orbit coupling (methods run: r²SCAN, r²SCAN+SOC) used 22 vCPU-minutes.", "A calculation may also rest on runs that weren't added for it."]}}